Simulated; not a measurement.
{"formula": "Sr2ZnAs", "space_group": "Amm2", "property": "electric field gradients and quadrupole couplings", "method": {"name": "r²SCAN+rVV10", "program": "dft", "known_error": "In our tests on 74 crystals, 83 quadrupole couplings of various elements lay typically 10% from the measured ones, and within 25% four times in five, though small ones can be far off."}, "notes": ["The gradients are for atoms at rest. Vzz is the tensor's principal value of largest size. A coupling is the size of eQVzz/h, for the isotope's tabulated quadrupole moment Q (Stone, IAEA, INDC(NDS)-0833, 2021). A site's number counts its element's sites in the structure's order."], "caution": "Some of these results are doubtful; see the notes after them.", "structure": {"cell": {"a": 4.376, "b": 4.525, "c": 11.588}, "sites": [["Sr", "2a", 0, 0, 0], ["Sr", "2b", 0.5, 0, 0.276], ["Zn", "2a", 0, 0, 0.7094], ["As", "2b", 0.5, 0, 0.5641]], "relaxed_in": "r²SCAN+rVV10", "starting_structure": "a calculated one from the Alexandria database"}, "values": {"sites": {"Sr1": {"Vzz_1e21_V_per_m2": 0.79, "asymmetry": 0.72, "isotope": "87Sr", "quadrupole_coupling_size_MHz": 5.85, "highest_NQR_line_MHz": 0.933}, "Sr2": {"Vzz_1e21_V_per_m2": -4.86, "asymmetry": 0.42, "isotope": "87Sr", "quadrupole_coupling_size_MHz": 35.8, "highest_NQR_line_MHz": 5.89}, "Zn": {"Vzz_1e21_V_per_m2": 2.28, "asymmetry": 0.32, "isotope": "67Zn", "quadrupole_coupling_size_MHz": 6.74, "highest_NQR_line_MHz": 1.98}, "As": {"Vzz_1e21_V_per_m2": -7.93, "asymmetry": 0.42, "Vzz_axis": "along b", "isotope": "75As", "quadrupole_coupling_size_MHz": 59.7, "highest_NQR_line_MHz": 30.7}}}, "ground_state": {"method": "r²SCAN+rVV10", "program": "dft", "energy_above_hull_meV_per_atom": 114, "magnetic_order": "none"}, "notes_on_the_results": {"notes": ["By Löwdin's projections, As's p orbital along the axis of Vzz holds 1.42 electrons, and the two across it 1.38 each on average. These counts move charge from anions to cations, so they compare only between sites with like neighbours, and to about 0.03 electron. In our tests an imbalance of under 0.2 electron followed the gradient poorly.", "At Sr1, Sr2 and Zn, a coarser mesh of k-points may change the gradient by up to a quarter, or by 0.04 × 10²¹ V/m² where it is small."]}, "run_times": {"this_property": ["r²SCAN+rVV10 single point with electric field gradients, 2 runs (4 atoms): 20 s (3,456 k-points) and 50 s (9,000 k-points) on 16 vCPUs (AMD EPYC).", "r²SCAN+rVV10 single point (4 atoms, 1,944 k-points): 19 s on 16 vCPUs (AMD EPYC).", "Together these used 24 vCPU-minutes."]}}